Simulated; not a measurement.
{"formula": "Nb2Ni3Zn", "space_group": "Fmmm", "property": "relaxed structure and formation energy", "method": {"name": "r²SCAN", "program": "dft", "known_error": "On alloys and other crystals with few anions or none in our tests, it missed measured formation enthalpies by 0.05 eV per atom and volumes by 1.5% on average. Its competing phases and elements may have used any of our builds. Put on one zero, their energies agreed within 0.13 meV per atom in nine of ten, but about one magnetic run in fifty ended in another state."}, "notes": ["A learned potential took the relaxation's first steps, and DFT finished it. No distortion of lower symmetry was looked for, except any that an order of spins or orbitals brings, so the crystal may be unstable against one.", "The hull is built from a list of measured and predicted phases of these elements, in the same method. Most of those were relaxed by a learned potential and then loosely by DFT, which in a few left the potential's cell as it was.", "In our tests the cohesive energies of 22 transition metals missed by 0.4 eV per atom on average, and a compound carries its elements' errors in proportion.", "The states at the Fermi level are averaged over about 0.1 eV.", "A label such as Nb1 counts that element's sites, in the structure's order.", "The formation energy is relative to bcc Nb, ferromagnetic fcc Ni and hcp Zn.", "Our list of phases has no other structure of this formula, so none was compared."], "values": {"formation_energy_eV_per_atom": -0.189, "energy_above_hull_meV_per_atom": 64, "cohesive_energy_eV_per_atom": 4.9, "band_gap_eV": 0.0, "states_at_fermi_level_per_eV_per_atom": 0.66, "unenhanced_sommerfeld_coefficient_mJ_per_K2_per_mol_of_atoms": 1.56, "density_g_per_cm3": 8.95, "volume_Å3_per_atom": 13.21, "magnetic_order": "none", "dimensions_of_bonding": 3, "is_polar": false, "nearest_neighbours_Å": {"Ni–Zn": 2.41, "Nb–Nb": 2.57}, "neighbours": {"Nb1": "2 Nb at 2.61 Å, 8 Ni at 2.74 Å and 4 Zn at 2.75 Å", "Nb2": "2 Nb at 2.57 and 2.65 Å, 10 Ni (6 at 2.75 and 4 at 2.76 Å) and 2 Zn at 2.75 Å", "Ni1": "3 Zn (1 at 2.41 and 2 at 2.61 Å), 2 Ni at 2.43 Å and 6 Nb (4 at 2.74 and 2 at 2.75 Å)", "Ni2": "1 Zn at 2.41 Å, 4 Ni (2 at 2.43 and 2 at 2.61 Å) and 6 Nb (2 at 2.74, 2 at 2.75 and 2 at 2.76 Å)", "Zn": "5 Ni (3 at 2.41 and 2 at 2.61 Å) and 6 Nb at 2.75 Å"}, "shortest_distances_of_other_pairs_Å": {"Zn–Zn": 3.57}, "lowest_mixture_of_other_formulas": [{"formula": "NbNi3", "space_group": "Pmmn", "share_of_atoms": 0.533, "formation_energy_eV_per_atom": -0.281, "structure_is_from": "the Materials Project"}, {"formula": "NbZn2", "space_group": "P6_3/mmc", "share_of_atoms": 0.25, "formation_energy_eV_per_atom": -0.232, "structure_is_from": "the Materials Project"}, {"formula": "Nb7Ni6", "space_group": "R-3m", "share_of_atoms": 0.217, "formation_energy_eV_per_atom": -0.21, "structure_is_from": "the Materials Project"}], "energy_above_that_mixture_meV_per_atom": 64}, "structure": {"cell": {"a": 5.216, "b": 8.394, "c": 14.487}, "sites": [["Nb", "8f", 0.25, 0.25, 0.25], ["Nb", "8g", 0.246, 0, 0], ["Ni", "8i", 0, 0, 0.1675], ["Ni", "16m", 0, 0.2494, 0.4162], ["Zn", "8i", 0, 0, 0.334]], "relaxed_in": "r²SCAN", "before_relaxation": {"source": "a calculated one from the Alexandria database", "space_group": "Fmmm", "cell": {"a": 5.298, "b": 8.465, "c": 14.623}, "sites": [["Nb", "8f", 0.25, 0.25, 0.25], ["Nb", "8g", 0.2464, 0, 0], ["Ni", "8i", 0, 0, 0.1672], ["Ni", "16m", 0, 0.2493, 0.4163], ["Zn", "8i", 0, 0, 0.3338]]}}, "notes_on_the_results": {"notes": ["No lower state came from starting with parallel or opposed spins."]}, "run_times": {"relaxation_and_ground_state": ["The learned potential PET-OMat, first guess at the structure, which DFT may not use (12 atoms): 9 s on 4 vCPUs (AMD EPYC).", "r²SCAN single point, 8 runs (12 atoms): from 11 s (245 k-points, light settings) to 63 s (245 k-points, spin-polarised, light settings) on 4 vCPUs, summing to 4.4 min.", "r²SCAN single point, 4 runs: from 10 s (12 atoms, 600 k-points) to 20 s (24 atoms, 120 k-points, spin-polarised, light settings) on 16 vCPUs (AMD EPYC), summing to 57 s.", "r²SCAN relaxation, 2 runs (12 atoms): 12 s (240 k-points, 7 steps) and 36 s (600 k-points, 4 steps) on 16 vCPUs (AMD EPYC).", "r²SCAN single point with band energies (12 atoms, 288 k-points, bands at 254 k-points): 16 s on 16 vCPUs (AMD EPYC).", "Together these used 50 vCPU-minutes."]}}